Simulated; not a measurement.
{"formula": "BiTe2Br4", "space_group": "P-1", "property": "electric field gradients and quadrupole couplings", "method": {"name": "r²SCAN+rVV10", "program": "dft", "known_error": "In our tests on 74 crystals, 83 quadrupole couplings of various elements lay typically 10% from the measured ones, and within 25% four times in five, though small ones can be far off."}, "notes": ["The gradients are for atoms at rest. Vzz is the tensor's principal value of largest size. A coupling is the size of eQVzz/h, for the isotope's tabulated quadrupole moment Q (Stone, IAEA, INDC(NDS)-0833, 2021, and for Bi arXiv:2503.19488). A site's number counts its element's sites in the structure's order. The gradients are calculated with harder PAW data than usual, which can change the gradients at elements other than Bi by about a tenth.", "Spin–orbit coupling is left out, which can move the gradients at and beside Bi and Te. In our tests it moved some heavy elements' by next to nothing, and Bi's in Bi₂Se₃ by over half."], "caution": "The crystal's structure or ground state is in some doubt; see the notes after the results.", "structure": {"cell": {"a": 7.179, "b": 7.677, "c": 9.169, "alpha": 93.23, "beta": 102.15, "gamma": 93.12}, "sites": [["Bi", "2i", 0.2156, 0.4068, 0.3854], ["Te", "2i", 0.2676, 0.8679, 0.0112], ["Te", "2i", 0.3878, 0.0459, 0.7999], ["Br", "2i", 0.0556, 0.0654, 0.3215], ["Br", "2i", 0.1337, 0.4452, 0.7052], ["Br", "2i", 0.2966, 0.4149, 0.113], ["Br", "2i", 0.4288, 0.7533, 0.4629]], "relaxed_in": "r²SCAN+rVV10", "starting_structure": "a calculated one from the Materials Project"}, "values": {"sites": {"Bi": {"Vzz_1e21_V_per_m2": -16.8, "asymmetry": 0.21, "Vzz_axis": "towards a neighbouring Br", "isotope": "209Bi", "quadrupole_coupling_size_MHz": 172, "highest_NQR_line_MHz": 28.5}, "Te1": {"Vzz_1e21_V_per_m2": -40.1, "asymmetry": 0.64}, "Te2": {"Vzz_1e21_V_per_m2": -53.3, "asymmetry": 0.52}, "Br1": {"Vzz_1e21_V_per_m2": 24.0, "asymmetry": 0.52, "isotope": "79Br", "quadrupole_coupling_size_MHz": 179, "highest_NQR_line_MHz": 93.7}, "Br2": {"Vzz_1e21_V_per_m2": 21.7, "asymmetry": 0.72, "isotope": "79Br", "quadrupole_coupling_size_MHz": 162, "highest_NQR_line_MHz": 87.7}, "Br3": {"Vzz_1e21_V_per_m2": 32.4, "asymmetry": 0.17, "isotope": "79Br", "quadrupole_coupling_size_MHz": 242, "highest_NQR_line_MHz": 122}, "Br4": {"Vzz_1e21_V_per_m2": -11.9, "asymmetry": 0.19, "isotope": "79Br", "quadrupole_coupling_size_MHz": 89.1, "highest_NQR_line_MHz": 44.8}}}, "ground_state": {"method": "r²SCAN+rVV10", "program": "dft", "energy_above_hull_meV_per_atom": 18, "magnetic_order": "none"}, "notes_on_the_results": {"notes": ["By Löwdin's projections, Bi's p orbital along the axis of Vzz holds 0.70 electrons, and the two across it 0.67 each on average. These counts move charge from anions to cations, so they compare only between sites with like neighbours, and to about 0.03 electron. In our tests an imbalance of under 0.2 electron followed the gradient poorly.", "The remaining notes are on the crystal's structure and ground state.", "Spin–orbit coupling narrows the gap in r²SCAN+rVV10 little, if at all. In our tests on such compounds of Pb, Bi or Po, that gap was typically 20 to 30% narrower than HSE06's, which may itself be too wide."]}, "run_times": {"this_property": ["r²SCAN+rVV10 single point with electric field gradients (14 atoms, 80 k-points, 800 eV cutoff): 62 s on 16 vCPUs (AMD EPYC).", "r²SCAN+rVV10 single point (14 atoms, 80 k-points): 25 s on 16 vCPUs (AMD EPYC).", "Together these used 23 vCPU-minutes."]}}